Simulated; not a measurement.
{"material": "amorphous B₇₄N₂₆ at 2.911 g/cm³", "family": "covalent amorphous films", "design": {"base": "B", "second": "N", "second_percent": 26, "third": null, "third_percent": 0, "fourth": null, "fourth_percent": 0, "packing": 97}, "nominal_atomic_percent": {"B": 74.0, "N": 26.0}, "method": "One cell of this glass, which learned potentials quenched from the melt and DFT then relaxed. One cell's values scatter about the glass's. Springs hindered gas molecules from forming while it was hot, and where there is Si they also hinder any O from bonding to C or H. The density is an input. So fast a quench leaves far more dangling bonds than a real film has, and the composition may really crystallise or unmix. VASP then calculated the cells in r²SCAN+rVV10 at one k-point, without spin. A cell counts as relaxed if no force is over 0.15 eV/Å. A learned potential proposes how the ions follow a strain or a field, and directions in which it slides are pinned. That can leave one cell's modulus a fifth too high. The moduli are Voigt's averages, an upper bound. Neighbours are counted within 0.4 Å of the sum of their covalent radii but not across four-membered rings, and their means are over the atoms other than hydrogen. The mean bond length averages each kind of bond's median, and leaves out bonds to hydrogen. The formation energy is from the elements' crystals and molecules, whose runs had their own cutoff and k-meshes, with no correction. The electrons' responses are plain r²SCAN's. The spectrum is of independent electrons on a finer mesh, with the empty bands raised by HSE06's shift. The index is at 633 nm, from ε∞ in a finite field, with that spectrum's dispersion. A defect's absorption can pull a cell's index below √ε∞.", "check_against_measurements": {"summary": "Against measurements on deposited films, at their measured densities, this method's mean error, and its root-mean-square error in a change, were: Young's modulus 15% high and 31% (9 cases, and 4 with no value); index 31% high and 76% (10 cases, and 7 with no value); dielectric constant κ 4% low and 23% (13 cases, and 1 with no value). Over amorphous materials of all sorts, they were 1% high and 2% for 50 bond lengths, and 1% high and 13% for 53 coordination numbers. The index did no better than predicting no change. No formation energy or thermal conductivity was compared.", "properties": {"Young's modulus": {"bar": "missed, with an error in a change of 31%, against a bar of 22% and 143% for predicting no change", "least_change_taken_as_resolved": "37%"}, "dielectric constant κ": {"bar": "missed, with an error in a change of 23%, against a bar of 15% and 40% for predicting no change", "least_change_taken_as_resolved": "27%"}, "mean bond length": {"bar": "missed, with an error in a change of 2.7% among films, against a bar of 2% and 22% for predicting no change", "least_change_taken_as_resolved": "4%"}, "mean coordination number": {"bar": "missed, with an error in a change of 13% (15% among films), against a bar of 10% and 69% for predicting no change", "least_change_taken_as_resolved": "17%"}}, "failed": {"refractive index": "an error in a change of 76%, against a bar of 3.5% and 18% for predicting no change"}}, "atoms_in_the_cell": {"B": 74, "N": 26}, "density_g_per_cm3": 2.911, "youngs_modulus_gpa": 530.61, "mean_coordination": 4.72, "mean_bond_length_angstrom": 1.67, "formation_energy_ev_per_atom": -0.303, "pressure_gpa": 8.5, "bulk_modulus_gpa": 276.601, "shear_modulus_gpa": 224.781, "hse06_gap_between_levels_at_gamma_ev": 0.806, "failures": ["It gave no response to a field. Its ε∞ was very uneven or far too large, as a level in the gap can make it, and is left out."], "structure_from_the_learned_potential": {"cubic_cell_side_angstrom": 8.724, "positions_angstrom": {"B": [[5.37, 2.147, 0.916], [6.067, 0.348, 7.305], [5.836, 7.058, 4.032], [3.423, 0.527, 2.503], [3.182, 2.126, 2.977], [5.588, 3.085, 3.655], [4.924, 4.647, 8.328], [8.329, 4.125, 5.26], [7.357, 6.572, 5.069], [6.395, 5.586, 8.218], [2.328, 2.251, 4.471], [6.571, 1.252, 1.712], [1.734, 3.027, 2.94], [0.503, 6.851, 3.506], [3.94, 5.484, 3.155], [4.405, 7.596, 4.822], [6.302, 3.288, 6.543], [3.8, 1.733, 1.415], [4.919, 0.042, 6.026], [4.145, 2.445, 4.32], [1.918, 4.166, 4.216], [7.793, 4.435, 0.613], [5.809, 6.464, 0.804], [6.022, 4.532, 4.381], [6.709, 1.862, 7.377], [5.008, 0.221, 1.762], [5.522, 1.462, 4.393], [2.294, 7.232, 2.818], [0.535, 7.006, 5.289], [1.788, 3.187, 5.967], [5.505, 6.916, 5.751], [0.083, 1.67, 5.102], [3.592, 0.846, 6.753], [4.471, 3.125, 2.313], [1.59, 8.511, 5.298], [6.202, 3.028, 2.074], [3.178, 6.389, 5.091], [4.557, 8.557, 7.859], [6.202, 7.561, 8.197], [3.465, 6.494, 0.759], [6.14, 0.384, 3.162], [0.814, 4.623, 0.13], [4.206, 1.536, 8.432], [3.604, 2.555, 7.36], [0.613, 7.148, 8.287], [8.259, 2.741, 7.419], [2.411, 4.191, 0.464], [0.198, 5.741, 1.385], [1.99, 8.7, 0.76], [5.297, 2.895, 8.085], [0.953, 0.66, 3.054], [8.04, 4.503, 3.219], [4.563, 0.061, 3.639], [7.393, 8.341, 3.998], [7.491, 0.29, 8.241], [6.667, 6.477, 6.803], [1.135, 0.883, 7.392], [2.832, 7.644, 7.331], [6.823, 1.994, 3.298], [2.691, 2.295, 0.206], [7.804, 5.223, 7.385], [4.024, 3.832, 5.305], [6.131, 5.516, 2.073], [8.293, 2.692, 3.66], [6.401, 1.103, 5.815], [8.276, 8.186, 1.608], [5.251, 5.402, 6.727], [3.507, 5.14, 7.223], [0.246, 1.951, 0.984], [1.245, 5.796, 6.287], [8.501, 8.224, 6.074], [4.821, 7.713, 0.611], [2.905, 3.278, 1.744], [1.909, 7.173, 4.382]], "N": [[2.242, 7.477, 8.693], [7.43, 5.063, 4.519], [7.794, 0.745, 0.948], [3.513, 5.123, 0.021], [1.059, 4.461, 5.434], [2.249, 0.126, 6.626], [2.749, 6.265, 6.556], [1.352, 1.017, 4.464], [0.505, 5.7, 7.634], [5.41, 4.246, 5.748], [0.014, 8.459, 7.527], [0.001, 7.082, 0.88], [8.575, 8.214, 3.042], [3.296, 4.913, 4.376], [3.125, 3.714, 6.568], [1.482, 1.268, 0.157], [5.46, 5.682, 3.373], [0.684, 2.12, 6.574], [7.697, 3.904, 6.617], [0.586, 2.082, 2.498], [3.169, 6.295, 2.222], [2.06, 8.587, 2.203], [7.71, 0.481, 5.289], [0.198, 5.614, 2.774], [6.984, 4.311, 1.899], [8.595, 3.228, 0.12]]}}, "structure_relaxed_by_dft": {"cubic_cell_side_angstrom": 8.724, "positions_angstrom": {"B": [[5.383, 2.172, 0.901], [5.935, 0.443, 7.305], [5.913, 7.169, 4.017], [3.454, 0.523, 2.517], [3.236, 2.118, 3.028], [5.481, 3.054, 3.66], [4.88, 4.578, 8.32], [8.355, 4.075, 5.181], [7.419, 6.496, 5.103], [6.391, 5.444, 8.238], [2.332, 2.244, 4.49], [6.553, 1.251, 1.715], [1.778, 3.032, 2.939], [0.515, 6.85, 3.537], [3.939, 5.521, 3.184], [4.467, 7.584, 4.899], [6.363, 3.223, 6.475], [3.828, 1.697, 1.396], [4.766, 0.478, 5.57], [4.102, 2.339, 4.498], [1.952, 4.155, 4.228], [7.741, 4.373, 0.587], [5.916, 6.492, 0.765], [5.988, 4.517, 4.374], [6.718, 1.868, 7.41], [5.009, 0.237, 1.739], [5.544, 1.465, 4.403], [2.312, 7.27, 2.826], [0.505, 6.998, 5.289], [1.78, 3.214, 5.961], [5.55, 6.888, 5.822], [0.083, 1.663, 5.113], [3.609, 0.669, 6.769], [4.521, 3.121, 2.167], [1.612, 8.508, 5.269], [6.207, 3.019, 2.116], [3.192, 6.366, 5.079], [4.497, 8.471, 7.94], [6.097, 7.662, 8.055], [3.452, 6.502, 0.763], [6.122, 0.357, 3.159], [0.785, 4.619, 0.123], [4.205, 1.485, 8.285], [3.581, 2.734, 7.542], [0.611, 7.149, 8.288], [8.261, 2.745, 7.39], [2.405, 4.18, 0.501], [0.222, 5.767, 1.405], [1.988, 8.705, 0.756], [5.316, 2.875, 8.098], [0.964, 0.681, 3.048], [8.047, 4.504, 3.222], [4.568, 0.004, 3.692], [7.424, 8.367, 3.995], [7.43, 0.326, 8.225], [6.669, 6.439, 6.848], [1.128, 0.887, 7.391], [2.858, 7.659, 7.325], [6.816, 1.983, 3.327], [2.688, 2.297, 0.265], [7.819, 5.213, 7.334], [4.041, 3.786, 5.344], [6.189, 5.555, 2.089], [8.283, 2.692, 3.684], [6.424, 1.151, 5.826], [8.271, 8.197, 1.605], [5.258, 5.337, 6.759], [3.481, 5.165, 7.218], [0.242, 1.941, 0.988], [1.239, 5.813, 6.277], [8.495, 8.238, 6.085], [4.845, 7.694, 0.659], [2.95, 3.285, 1.773], [1.921, 7.151, 4.423]], "N": [[2.214, 7.473, 8.69], [7.414, 5.041, 4.506], [7.791, 0.741, 0.943], [3.494, 5.127, 0.027], [1.068, 4.473, 5.417], [2.21, 0.125, 6.621], [2.744, 6.271, 6.561], [1.33, 1.014, 4.469], [0.504, 5.682, 7.633], [5.425, 4.219, 5.77], [8.704, 8.477, 7.521], [8.693, 7.087, 0.87], [8.572, 8.219, 3.039], [3.327, 4.869, 4.382], [3.104, 3.731, 6.591], [1.474, 1.271, 0.158], [5.466, 5.722, 3.365], [0.678, 2.125, 6.569], [7.723, 3.902, 6.571], [0.59, 2.104, 2.495], [3.163, 6.314, 2.226], [2.064, 8.615, 2.207], [7.714, 0.472, 5.298], [0.217, 5.62, 2.785], [7.018, 4.304, 1.921], [8.567, 3.216, 0.107]]}}, "run_times": ["melt and quenches on learned NEPs in LAMMPS, and an anneal on PET-MAD-S 1.6, 6 runs (100 atoms): 3,503 to 7,493 s each on 4 vCPUs (AMD EPYC, Intel Xeon).", "r²SCAN+rVV10 relaxation in VASP, 6 runs (100 atoms): 472 to 988 s each on 16 vCPUs (AMD EPYC, Intel Xeon).", "r²SCAN response to a field in VASP, 3 runs (100 atoms): 328 to 800 s each on 16 vCPUs (AMD EPYC, Intel Xeon).", "r²SCAN+rVV10 force constants in VASP, 2 runs (100 atoms): 364 to 582 s each on 16 vCPUs (AMD EPYC).", "r²SCAN+rVV10 elastic constants in VASP, 5 runs (100 atoms): 613 to 1,477 s each on 16 vCPUs (AMD EPYC, Intel Xeon).", "HSE06 levels in VASP, 4 runs (100 atoms): 60 to 73 s each on 16 vCPUs (AMD EPYC).", "r²SCAN optical spectrum in VASP, 4 runs (100 atoms): 165 to 293 s each on 16 vCPUs (AMD EPYC, Intel Xeon).", "r²SCAN+rVV10 elastic constants in VASP, with no result: 358 s on 16 vCPUs (Intel Xeon).", "r²SCAN+rVV10 force constants in VASP, with no result: 472 s on 16 vCPUs (AMD EPYC).", "r²SCAN response to a field in VASP, with no result: 1,891 s on 16 vCPUs (AMD EPYC)."]}